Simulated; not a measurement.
{"formula": "Cu4Au5In", "space_group": "P4/mmm", "property": "plasma frequency and Fermi velocity", "method": {"name": "r²SCAN", "program": "The DFT code and BoltzTraP2 26.3.1", "known_error": "In our tests on 28 metals, its plasma frequencies missed the measured ones by 13% in the median and were mostly too high, most of all in the magnets Fe and FeSn, at 1.7 and 2.6 times the measured."}, "notes": ["BoltzTraP2 interpolated the bands from 5655 irreducible k-points. The sums over the Fermi surface are at 300 K, without spin–orbit coupling. The plasma frequency is Drude's, unscreened. All electrons are taken to have one mean free path λ, which isn't calculated. Correlations that make electrons heavier are left out."], "structure": {"cell": {"a": 3.189, "c": 15.275}, "sites": [["Cu", "2g", 0, 0, 0.0939], ["Cu", "2g", 0, 0, 0.2806], ["Au", "1c", 0.5, 0.5, 0], ["Au", "2h", 0.5, 0.5, 0.1871], ["Au", "2h", 0.5, 0.5, 0.3765], ["In", "1b", 0, 0, 0.5]], "relaxed_in": "r²SCAN", "starting_structure": "a calculated one from the Alexandria database"}, "values": {"plasma_frequency_eV": 7.81, "rms_fermi_velocity_1e5_m_per_s": 11.4, "resistivity_times_mean_free_path_1e-16_ohm_m2": 9.47, "lowest_plasma_frequency_eV": 6.99, "highest_plasma_frequency_eV": 8.18, "resistivity_times_mean_free_path_along_best_axis_1e-16_ohm_m2": 8.65, "resistivity_times_mean_free_path_along_worst_axis_1e-16_ohm_m2": 11.7}, "ground_state": {"method": "r²SCAN", "program": "dft", "energy_above_hull_meV_per_atom": 35, "magnetic_order": "none"}, "notes_on_the_results": {"notes": ["The plasma frequency is 8.18 eV in the ab plane and 6.99 along c, with a root mean square of 7.81. On their own k-mesh, these sums have 0.28 states per eV and atom at the Fermi level.", "The resistivity times λ is 8.65 × 10⁻¹⁶ Ω m² in the ab plane and 11.7 along c, with a harmonic mean of 9.47."]}, "run_times": {"this_property": ["r²SCAN single point with band energies (10 atoms, 288 k-points, bands at 63 k-points): 23 s on 4 vCPUs (Intel Xeon).", "r²SCAN single point with band energies, 18 runs (10 atoms, 288 k-points): from 8 s (bands at 144 k-points) to 27 s (bands at 807 k-points) on 16 vCPUs, summing to 6.5 min.", "BoltzTraP2, band interpolation and Boltzmann transport, 5 runs (10 atoms, 8 bands): from 17 s (330 irreducible k-points) to 46 s (2,189 irreducible k-points) on 4 vCPUs (AMD EPYC), summing to 2.0 min.", "BoltzTraP2, band interpolation and Boltzmann transport (10 atoms, 8 bands, 5,655 irreducible k-points): 2.7 min on 32 vCPUs (Intel Xeon).", "Together these used 3.3 vCPU-hours."]}}